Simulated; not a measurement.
{"series": "H, at the vacancy that N253 leaves in a stack of Si₃N₄ on the polar faces of Al₀.₂₅Ga₀.₇₅N, and in stacks of the same bonding, by the channel's share of Al", "what_changes": "the channel's share of Al", "about": "These values are gathered from the members' own records, and the series may have further members that aren't given here. A pair of members is compared in the methods that have both. The methods disagree on it if two put it in opposite orders, each by more than any stated margin, and it's otherwise too close to tell if one is within that margin. Signs are counted likewise. A percentage is null where the mean size is within the margin. Agreement between methods doesn't show that they're right.", "quantities": [{"quantity": "the binding energy against the free atoms or radicals, in eV, with the Fermi level at mid-gap in the material that each member names", "methods_and_checks": [{"for": ["0%: a vacancy of N, with GaN"], "about": "Plane-wave PAW DFT, with waves that fade out about a cutoff of 510 eV and end at 561, the one k-point (¼, ¼, ¼) and 0.01 eV of Gaussian smearing. The meta-GGA r²SCAN and the screened hybrid HSE06 each relaxed all the atoms, at a fixed lattice. The learned potential PET-MAD proposed the forms. Each defect is in its lowest held charge, and a group such as OH is whole unless a note says otherwise. A layer's band edges are calculated apart, in the same functional on a k-mesh, and lined up by the potential at its inner atoms. They are the bulk material's, and lack a thin layer's confinement, though a monolayer's are those of the lone sheet. A crystal's have r²SCAN's shift from spin–orbit coupling, which nothing else has, and a glass's lie in the tails of its bands. Against 10 measured activation energies of H₂'s reaction with dangling bonds and of the H's loss, with zero-point terms, HSE06 was 0.35 eV off on average (16% of their size). That missed our marks, but beat predicting no change between like cases. The others' mean misses were: HISS 0.36 eV (17%), r²SCAN 0.39 eV (18%). At the Si and Ge of a channel, its barriers counted from H₂ in the gas were on average 0.33 eV too low (21%), and its energies to free an H atom 0.48 eV too high (18%). Some of the measured barriers count from H₂ dissolved in the oxide, which could move that first error by 0.1 eV (6%) either way. Those are all in Si, SiGe, SiC or SiO₂, and no other material's, passivant's or step's energy was checked. r²SCAN's anharmonic X–H stretches were on average 2.6% from 12 measured ones, some of them on free surfaces. That failed our check, as it did no better between like cases than predicting no change. Against 10 measured levels of dangling bonds at Si and SiC under SiO₂, HSE06 was 0.58 eV off on average (28% of the gap). That failed our check, as it did no better between like cases than predicting no change. On Si its +1/0 levels were on average 0.31 eV too low (28%), and its 0/−1 levels 0.13 eV too high (12%). On SiC those of a C adatom over a second-layer C, which may not be the measured centre, were 2.01 eV too high (62%). On the hollow site, which was tried afterwards, its +1/0 level was 0.43 eV too low (13%), and its 0/−1 level 0.92 eV too high (28%). Against 46 measured levels of main-group defects in bulk crystals, placed in the middle of such stacks' channels, HSE06 gave a value for 43, and was 0.13 eV off on average (7% of the gap). That missed our marks, but beat predicting no change between like cases. Against 24 measured levels of transition metals placed likewise, HSE06 was 0.18 eV off on average (13% of the gap). That passed our check. Against 9 measured levels in insulators, which are less surely assigned, HSE06 gave a value for 7, and was 0.54 eV off on average (8% of the insulator's calculated gap), mostly too low. That missed our marks, but beat predicting no change between like cases. Against 36 measured valence offsets at insulators, HSE06 was 0.73 eV off on average (36% of their size), mostly too low. That missed our marks, but beat predicting no change between like cases. HSE06's isotropic hyperfine couplings were a median of 22% from 9 measured ones. That missed our marks, but beat predicting no change between like cases. For Si₃N₄ on the polar faces of GaN, the HSE06 barrier for holes from amorphous Si₃N₄ into GaN, at its (0001) face, is 0.10 eV (23%) over the median of 4 laboratories' measurements, which span 1.6 eV. For Si₃N₄ on the polar faces of GaN, the HSE06 barrier for holes from GaN into amorphous Si₃N₄, at its (000-1) face, is 0.51 eV (11% of the latter layer's calculated gap) under the median of 2 laboratories' measurements. At the nitride's K centre (a dangling bond on Si with three N behind it), HSE06 had the neutral's spin on that Si, as measured, at 6 of 6 sites, and the measured negative U at 2 of 6 sites (with no value at 1). The mean of its two levels was 1.22 eV too low (27% of the gap). This is no independent check. "}, {"for": ["25%: a vacancy of N, with Al₀.₂₅Ga₀.₇₅N"], "about": "Plane-wave PAW DFT, with waves that fade out about a cutoff of 510 eV and end at 561, the one k-point (¼, ¼, ¼) and 0.01 eV of Gaussian smearing. The meta-GGA r²SCAN and the screened hybrid HSE06 each relaxed all the atoms, at a fixed lattice. The learned potential PET-MAD proposed the forms. Each defect is in its lowest held charge, and a group such as OH is whole unless a note says otherwise. A layer's band edges are calculated apart, in the same functional on a k-mesh, and lined up by the potential at its inner atoms. They are the bulk material's, and lack a thin layer's confinement, though a monolayer's are those of the lone sheet. A crystal's have r²SCAN's shift from spin–orbit coupling, which nothing else has, and a glass's lie in the tails of its bands. Against 10 measured activation energies of H₂'s reaction with dangling bonds and of the H's loss, with zero-point terms, HSE06 was 0.35 eV off on average (16% of their size). That missed our marks, but beat predicting no change between like cases. The others' mean misses were: HISS 0.36 eV (17%), r²SCAN 0.39 eV (18%). At the Si and Ge of a channel, its barriers counted from H₂ in the gas were on average 0.33 eV too low (21%), and its energies to free an H atom 0.48 eV too high (18%). Some of the measured barriers count from H₂ dissolved in the oxide, which could move that first error by 0.1 eV (6%) either way. Those are all in Si, SiGe, SiC or SiO₂, and no other material's, passivant's or step's energy was checked. r²SCAN's anharmonic X–H stretches were on average 2.6% from 12 measured ones, some of them on free surfaces. That failed our check, as it did no better between like cases than predicting no change. Against 10 measured levels of dangling bonds at Si and SiC under SiO₂, HSE06 was 0.58 eV off on average (28% of the gap). That failed our check, as it did no better between like cases than predicting no change. On Si its +1/0 levels were on average 0.31 eV too low (28%), and its 0/−1 levels 0.13 eV too high (12%). On SiC those of a C adatom over a second-layer C, which may not be the measured centre, were 2.01 eV too high (62%). On the hollow site, which was tried afterwards, its +1/0 level was 0.43 eV too low (13%), and its 0/−1 level 0.92 eV too high (28%). Against 46 measured levels of main-group defects in bulk crystals, placed in the middle of such stacks' channels, HSE06 gave a value for 43, and was 0.13 eV off on average (7% of the gap). That missed our marks, but beat predicting no change between like cases. Against 24 measured levels of transition metals placed likewise, HSE06 was 0.18 eV off on average (13% of the gap). That passed our check. Against 9 measured levels in insulators, which are less surely assigned, HSE06 gave a value for 7, and was 0.54 eV off on average (8% of the insulator's calculated gap), mostly too low. That missed our marks, but beat predicting no change between like cases. Against 36 measured valence offsets at insulators, HSE06 was 0.73 eV off on average (36% of their size), mostly too low. That missed our marks, but beat predicting no change between like cases. HSE06's isotropic hyperfine couplings were a median of 22% from 9 measured ones. That missed our marks, but beat predicting no change between like cases. For Si₃N₄ on the polar faces of Al₀.₂₅Ga₀.₇₅N, the HSE06 barrier for holes from Al₀.₂₅Ga₀.₇₅N into amorphous Si₃N₄, at its (0001) face, is 0.83 eV (19% of the latter layer's calculated gap) under one laboratory's measurement. For Si₃N₄ on the polar faces of Al₀.₂₅Ga₀.₇₅N, the HSE06 barrier for electrons from Al₀.₂₅Ga₀.₇₅N into amorphous Si₃N₄, at its (0001) face, is 0.70 eV (94%) over one laboratory's measurement. At the nitride's K centre (a dangling bond on Si with three N behind it), HSE06 had the neutral's spin on that Si, as measured, at 6 of 6 sites, and the measured negative U at 2 of 6 sites (with no value at 1). The mean of its two levels was 1.22 eV too low (27% of the gap). This is no independent check. "}], "members": [{"member": "0%: a vacancy of N, with GaN", "note": "At mid-gap HSE06 has the charge +1 when bare, and +2 with the passivant. In HSE06's charge +2 the passivant has left the vacancy's neighbours, and bonds only to N276. That charge's energies and levels are those of the open vacancy with the passivant beside it. In HSE06's charge +1 the passivant has left the vacancy's neighbours, and bonds only to N276. That charge's energies and levels are those of the open vacancy with the passivant beside it.", "HSE06": 2.85, "HISS": 2.87, "r²SCAN": 2.7}, {"member": "25%: a vacancy of N, with Al₀.₂₅Ga₀.₇₅N", "note": "At mid-gap HSE06 has the charge +1 when bare, and +2 with the passivant. In HSE06's charge +4 the passivant has left the vacancy's neighbours, and bonds only to N269. That charge's energies and levels are those of the open vacancy with the passivant beside it. In HSE06's charge +3 the passivant has left the vacancy's neighbours, and bonds only to N269. That charge's energies and levels are those of the open vacancy with the passivant beside it. In HSE06's charge +2 the passivant has left the vacancy's neighbours, and bonds only to N276. That charge's energies and levels are those of the open vacancy with the passivant beside it. In HSE06's charge +1 the passivant has left the vacancy's neighbours, and bonds only to N276. That charge's energies and levels are those of the open vacancy with the passivant beside it. With the passivant: In charge +2 the atoms ended in different forms in HSE06 and r²SCAN, so part of their difference is one of structure.", "HSE06": 2.71, "HISS": 2.73, "r²SCAN": 2.54}], "agreement": {"margin": 0.05, "all methods": {"on_each_member's_sign": {"agree": 2, "disagree": 0}, "on_each_pair's_order": {"agree": 1, "disagree": 0}}, "HISS against HSE06": {"on_each_member's_sign": {"agree": 2, "disagree": 0}, "on_each_pair's_order": {"agree": 1, "disagree": 0}, "mean_difference": 0.02, "mean_absolute_difference_as_percent_of_the_mean_size": 0.7, "mean_absolute_difference_in_changes_between_members_as_percent_of_their_mean_size": 0.0}, "r²SCAN against HSE06": {"on_each_member's_sign": {"agree": 2, "disagree": 0}, "on_each_pair's_order": {"agree": 1, "disagree": 0}, "mean_difference": -0.16, "mean_absolute_difference_as_percent_of_the_mean_size": 5.8, "mean_absolute_difference_in_changes_between_members_as_percent_of_their_mean_size": 14.3}}}, {"quantity": "the energy that passivation takes up, in eV, with atoms exchanged with their elements and the Fermi level at mid-gap in the material that each member names", "methods_and_checks": [{"for": ["0%: a vacancy of N, with GaN"], "about": "Plane-wave PAW DFT, with waves that fade out about a cutoff of 510 eV and end at 561, the one k-point (¼, ¼, ¼) and 0.01 eV of Gaussian smearing. The meta-GGA r²SCAN and the screened hybrid HSE06 each relaxed all the atoms, at a fixed lattice. The learned potential PET-MAD proposed the forms. Each defect is in its lowest held charge, and a group such as OH is whole unless a note says otherwise. A layer's band edges are calculated apart, in the same functional on a k-mesh, and lined up by the potential at its inner atoms. They are the bulk material's, and lack a thin layer's confinement, though a monolayer's are those of the lone sheet. A crystal's have r²SCAN's shift from spin–orbit coupling, which nothing else has, and a glass's lie in the tails of its bands. Against 10 measured activation energies of H₂'s reaction with dangling bonds and of the H's loss, with zero-point terms, HSE06 was 0.35 eV off on average (16% of their size). That missed our marks, but beat predicting no change between like cases. The others' mean misses were: HISS 0.36 eV (17%), r²SCAN 0.39 eV (18%). At the Si and Ge of a channel, its barriers counted from H₂ in the gas were on average 0.33 eV too low (21%), and its energies to free an H atom 0.48 eV too high (18%). Some of the measured barriers count from H₂ dissolved in the oxide, which could move that first error by 0.1 eV (6%) either way. Those are all in Si, SiGe, SiC or SiO₂, and no other material's, passivant's or step's energy was checked. r²SCAN's anharmonic X–H stretches were on average 2.6% from 12 measured ones, some of them on free surfaces. That failed our check, as it did no better between like cases than predicting no change. Against 10 measured levels of dangling bonds at Si and SiC under SiO₂, HSE06 was 0.58 eV off on average (28% of the gap). That failed our check, as it did no better between like cases than predicting no change. On Si its +1/0 levels were on average 0.31 eV too low (28%), and its 0/−1 levels 0.13 eV too high (12%). On SiC those of a C adatom over a second-layer C, which may not be the measured centre, were 2.01 eV too high (62%). On the hollow site, which was tried afterwards, its +1/0 level was 0.43 eV too low (13%), and its 0/−1 level 0.92 eV too high (28%). Against 46 measured levels of main-group defects in bulk crystals, placed in the middle of such stacks' channels, HSE06 gave a value for 43, and was 0.13 eV off on average (7% of the gap). That missed our marks, but beat predicting no change between like cases. Against 24 measured levels of transition metals placed likewise, HSE06 was 0.18 eV off on average (13% of the gap). That passed our check. Against 9 measured levels in insulators, which are less surely assigned, HSE06 gave a value for 7, and was 0.54 eV off on average (8% of the insulator's calculated gap), mostly too low. That missed our marks, but beat predicting no change between like cases. Against 36 measured valence offsets at insulators, HSE06 was 0.73 eV off on average (36% of their size), mostly too low. That missed our marks, but beat predicting no change between like cases. HSE06's isotropic hyperfine couplings were a median of 22% from 9 measured ones. That missed our marks, but beat predicting no change between like cases. For Si₃N₄ on the polar faces of GaN, the HSE06 barrier for holes from amorphous Si₃N₄ into GaN, at its (0001) face, is 0.10 eV (23%) over the median of 4 laboratories' measurements, which span 1.6 eV. For Si₃N₄ on the polar faces of GaN, the HSE06 barrier for holes from GaN into amorphous Si₃N₄, at its (000-1) face, is 0.51 eV (11% of the latter layer's calculated gap) under the median of 2 laboratories' measurements. At the nitride's K centre (a dangling bond on Si with three N behind it), HSE06 had the neutral's spin on that Si, as measured, at 6 of 6 sites, and the measured negative U at 2 of 6 sites (with no value at 1). The mean of its two levels was 1.22 eV too low (27% of the gap). This is no independent check. "}, {"for": ["25%: a vacancy of N, with Al₀.₂₅Ga₀.₇₅N"], "about": "Plane-wave PAW DFT, with waves that fade out about a cutoff of 510 eV and end at 561, the one k-point (¼, ¼, ¼) and 0.01 eV of Gaussian smearing. The meta-GGA r²SCAN and the screened hybrid HSE06 each relaxed all the atoms, at a fixed lattice. The learned potential PET-MAD proposed the forms. Each defect is in its lowest held charge, and a group such as OH is whole unless a note says otherwise. A layer's band edges are calculated apart, in the same functional on a k-mesh, and lined up by the potential at its inner atoms. They are the bulk material's, and lack a thin layer's confinement, though a monolayer's are those of the lone sheet. A crystal's have r²SCAN's shift from spin–orbit coupling, which nothing else has, and a glass's lie in the tails of its bands. Against 10 measured activation energies of H₂'s reaction with dangling bonds and of the H's loss, with zero-point terms, HSE06 was 0.35 eV off on average (16% of their size). That missed our marks, but beat predicting no change between like cases. The others' mean misses were: HISS 0.36 eV (17%), r²SCAN 0.39 eV (18%). At the Si and Ge of a channel, its barriers counted from H₂ in the gas were on average 0.33 eV too low (21%), and its energies to free an H atom 0.48 eV too high (18%). Some of the measured barriers count from H₂ dissolved in the oxide, which could move that first error by 0.1 eV (6%) either way. Those are all in Si, SiGe, SiC or SiO₂, and no other material's, passivant's or step's energy was checked. r²SCAN's anharmonic X–H stretches were on average 2.6% from 12 measured ones, some of them on free surfaces. That failed our check, as it did no better between like cases than predicting no change. Against 10 measured levels of dangling bonds at Si and SiC under SiO₂, HSE06 was 0.58 eV off on average (28% of the gap). That failed our check, as it did no better between like cases than predicting no change. On Si its +1/0 levels were on average 0.31 eV too low (28%), and its 0/−1 levels 0.13 eV too high (12%). On SiC those of a C adatom over a second-layer C, which may not be the measured centre, were 2.01 eV too high (62%). On the hollow site, which was tried afterwards, its +1/0 level was 0.43 eV too low (13%), and its 0/−1 level 0.92 eV too high (28%). Against 46 measured levels of main-group defects in bulk crystals, placed in the middle of such stacks' channels, HSE06 gave a value for 43, and was 0.13 eV off on average (7% of the gap). That missed our marks, but beat predicting no change between like cases. Against 24 measured levels of transition metals placed likewise, HSE06 was 0.18 eV off on average (13% of the gap). That passed our check. Against 9 measured levels in insulators, which are less surely assigned, HSE06 gave a value for 7, and was 0.54 eV off on average (8% of the insulator's calculated gap), mostly too low. That missed our marks, but beat predicting no change between like cases. Against 36 measured valence offsets at insulators, HSE06 was 0.73 eV off on average (36% of their size), mostly too low. That missed our marks, but beat predicting no change between like cases. HSE06's isotropic hyperfine couplings were a median of 22% from 9 measured ones. That missed our marks, but beat predicting no change between like cases. For Si₃N₄ on the polar faces of Al₀.₂₅Ga₀.₇₅N, the HSE06 barrier for holes from Al₀.₂₅Ga₀.₇₅N into amorphous Si₃N₄, at its (0001) face, is 0.83 eV (19% of the latter layer's calculated gap) under one laboratory's measurement. For Si₃N₄ on the polar faces of Al₀.₂₅Ga₀.₇₅N, the HSE06 barrier for electrons from Al₀.₂₅Ga₀.₇₅N into amorphous Si₃N₄, at its (0001) face, is 0.70 eV (94%) over one laboratory's measurement. At the nitride's K centre (a dangling bond on Si with three N behind it), HSE06 had the neutral's spin on that Si, as measured, at 6 of 6 sites, and the measured negative U at 2 of 6 sites (with no value at 1). The mean of its two levels was 1.22 eV too low (27% of the gap). This is no independent check. "}], "members": [{"member": "0%: a vacancy of N, with GaN", "note": "At mid-gap HSE06 has the charge +1 when bare, and +2 with the passivant. In HSE06's charge +2 the passivant has left the vacancy's neighbours, and bonds only to N276. That charge's energies and levels are those of the open vacancy with the passivant beside it. In HSE06's charge +1 the passivant has left the vacancy's neighbours, and bonds only to N276. That charge's energies and levels are those of the open vacancy with the passivant beside it.", "HSE06": -0.59, "HISS": -0.6, "r²SCAN": -0.37}, {"member": "25%: a vacancy of N, with Al₀.₂₅Ga₀.₇₅N", "note": "At mid-gap HSE06 has the charge +1 when bare, and +2 with the passivant. In HSE06's charge +4 the passivant has left the vacancy's neighbours, and bonds only to N269. That charge's energies and levels are those of the open vacancy with the passivant beside it. In HSE06's charge +3 the passivant has left the vacancy's neighbours, and bonds only to N269. That charge's energies and levels are those of the open vacancy with the passivant beside it. In HSE06's charge +2 the passivant has left the vacancy's neighbours, and bonds only to N276. That charge's energies and levels are those of the open vacancy with the passivant beside it. In HSE06's charge +1 the passivant has left the vacancy's neighbours, and bonds only to N276. That charge's energies and levels are those of the open vacancy with the passivant beside it. With the passivant: In charge +2 the atoms ended in different forms in HSE06 and r²SCAN, so part of their difference is one of structure.", "HSE06": -0.45, "HISS": -0.47, "r²SCAN": -0.21}], "agreement": {"margin": 0.05, "all methods": {"on_each_member's_sign": {"agree": 2, "disagree": 0}, "on_each_pair's_order": {"agree": 1, "disagree": 0}}, "HISS against HSE06": {"on_each_member's_sign": {"agree": 2, "disagree": 0}, "on_each_pair's_order": {"agree": 1, "disagree": 0}, "mean_difference": -0.015, "mean_absolute_difference_as_percent_of_the_mean_size": 2.9, "mean_absolute_difference_in_changes_between_members_as_percent_of_their_mean_size": 7.1}, "r²SCAN against HSE06": {"on_each_member's_sign": {"agree": 2, "disagree": 0}, "on_each_pair's_order": {"agree": 1, "disagree": 0}, "mean_difference": 0.23, "mean_absolute_difference_as_percent_of_the_mean_size": 44.2, "mean_absolute_difference_in_changes_between_members_as_percent_of_their_mean_size": 14.3}}}, {"quantity": "the level +2/+1 with the passivant, in eV over the valence edge of the material that each member names", "methods_and_checks": [{"for": ["0%: a vacancy of N, with GaN"], "about": "Plane-wave PAW DFT, with waves that fade out about a cutoff of 510 eV and end at 561, the one k-point (¼, ¼, ¼) and 0.01 eV of Gaussian smearing. The meta-GGA r²SCAN and the screened hybrid HSE06 each relaxed all the atoms, at a fixed lattice. The learned potential PET-MAD proposed the forms. Each defect is in its lowest held charge, and a group such as OH is whole unless a note says otherwise. A layer's band edges are calculated apart, in the same functional on a k-mesh, and lined up by the potential at its inner atoms. They are the bulk material's, and lack a thin layer's confinement, though a monolayer's are those of the lone sheet. A crystal's have r²SCAN's shift from spin–orbit coupling, which nothing else has, and a glass's lie in the tails of its bands. Against 10 measured activation energies of H₂'s reaction with dangling bonds and of the H's loss, with zero-point terms, HSE06 was 0.35 eV off on average (16% of their size). That missed our marks, but beat predicting no change between like cases. The others' mean misses were: HISS 0.36 eV (17%), r²SCAN 0.39 eV (18%). At the Si and Ge of a channel, its barriers counted from H₂ in the gas were on average 0.33 eV too low (21%), and its energies to free an H atom 0.48 eV too high (18%). Some of the measured barriers count from H₂ dissolved in the oxide, which could move that first error by 0.1 eV (6%) either way. Those are all in Si, SiGe, SiC or SiO₂, and no other material's, passivant's or step's energy was checked. r²SCAN's anharmonic X–H stretches were on average 2.6% from 12 measured ones, some of them on free surfaces. That failed our check, as it did no better between like cases than predicting no change. Against 10 measured levels of dangling bonds at Si and SiC under SiO₂, HSE06 was 0.58 eV off on average (28% of the gap). That failed our check, as it did no better between like cases than predicting no change. On Si its +1/0 levels were on average 0.31 eV too low (28%), and its 0/−1 levels 0.13 eV too high (12%). On SiC those of a C adatom over a second-layer C, which may not be the measured centre, were 2.01 eV too high (62%). On the hollow site, which was tried afterwards, its +1/0 level was 0.43 eV too low (13%), and its 0/−1 level 0.92 eV too high (28%). Against 46 measured levels of main-group defects in bulk crystals, placed in the middle of such stacks' channels, HSE06 gave a value for 43, and was 0.13 eV off on average (7% of the gap). That missed our marks, but beat predicting no change between like cases. Against 24 measured levels of transition metals placed likewise, HSE06 was 0.18 eV off on average (13% of the gap). That passed our check. Against 9 measured levels in insulators, which are less surely assigned, HSE06 gave a value for 7, and was 0.54 eV off on average (8% of the insulator's calculated gap), mostly too low. That missed our marks, but beat predicting no change between like cases. Against 36 measured valence offsets at insulators, HSE06 was 0.73 eV off on average (36% of their size), mostly too low. That missed our marks, but beat predicting no change between like cases. HSE06's isotropic hyperfine couplings were a median of 22% from 9 measured ones. That missed our marks, but beat predicting no change between like cases. For Si₃N₄ on the polar faces of GaN, the HSE06 barrier for holes from amorphous Si₃N₄ into GaN, at its (0001) face, is 0.10 eV (23%) over the median of 4 laboratories' measurements, which span 1.6 eV. For Si₃N₄ on the polar faces of GaN, the HSE06 barrier for holes from GaN into amorphous Si₃N₄, at its (000-1) face, is 0.51 eV (11% of the latter layer's calculated gap) under the median of 2 laboratories' measurements. At the nitride's K centre (a dangling bond on Si with three N behind it), HSE06 had the neutral's spin on that Si, as measured, at 6 of 6 sites, and the measured negative U at 2 of 6 sites (with no value at 1). The mean of its two levels was 1.22 eV too low (27% of the gap). This is no independent check. "}, {"for": ["25%: a vacancy of N, with Al₀.₂₅Ga₀.₇₅N"], "about": "Plane-wave PAW DFT, with waves that fade out about a cutoff of 510 eV and end at 561, the one k-point (¼, ¼, ¼) and 0.01 eV of Gaussian smearing. The meta-GGA r²SCAN and the screened hybrid HSE06 each relaxed all the atoms, at a fixed lattice. The learned potential PET-MAD proposed the forms. Each defect is in its lowest held charge, and a group such as OH is whole unless a note says otherwise. A layer's band edges are calculated apart, in the same functional on a k-mesh, and lined up by the potential at its inner atoms. They are the bulk material's, and lack a thin layer's confinement, though a monolayer's are those of the lone sheet. A crystal's have r²SCAN's shift from spin–orbit coupling, which nothing else has, and a glass's lie in the tails of its bands. Against 10 measured activation energies of H₂'s reaction with dangling bonds and of the H's loss, with zero-point terms, HSE06 was 0.35 eV off on average (16% of their size). That missed our marks, but beat predicting no change between like cases. The others' mean misses were: HISS 0.36 eV (17%), r²SCAN 0.39 eV (18%). At the Si and Ge of a channel, its barriers counted from H₂ in the gas were on average 0.33 eV too low (21%), and its energies to free an H atom 0.48 eV too high (18%). Some of the measured barriers count from H₂ dissolved in the oxide, which could move that first error by 0.1 eV (6%) either way. Those are all in Si, SiGe, SiC or SiO₂, and no other material's, passivant's or step's energy was checked. r²SCAN's anharmonic X–H stretches were on average 2.6% from 12 measured ones, some of them on free surfaces. That failed our check, as it did no better between like cases than predicting no change. Against 10 measured levels of dangling bonds at Si and SiC under SiO₂, HSE06 was 0.58 eV off on average (28% of the gap). That failed our check, as it did no better between like cases than predicting no change. On Si its +1/0 levels were on average 0.31 eV too low (28%), and its 0/−1 levels 0.13 eV too high (12%). On SiC those of a C adatom over a second-layer C, which may not be the measured centre, were 2.01 eV too high (62%). On the hollow site, which was tried afterwards, its +1/0 level was 0.43 eV too low (13%), and its 0/−1 level 0.92 eV too high (28%). Against 46 measured levels of main-group defects in bulk crystals, placed in the middle of such stacks' channels, HSE06 gave a value for 43, and was 0.13 eV off on average (7% of the gap). That missed our marks, but beat predicting no change between like cases. Against 24 measured levels of transition metals placed likewise, HSE06 was 0.18 eV off on average (13% of the gap). That passed our check. Against 9 measured levels in insulators, which are less surely assigned, HSE06 gave a value for 7, and was 0.54 eV off on average (8% of the insulator's calculated gap), mostly too low. That missed our marks, but beat predicting no change between like cases. Against 36 measured valence offsets at insulators, HSE06 was 0.73 eV off on average (36% of their size), mostly too low. That missed our marks, but beat predicting no change between like cases. HSE06's isotropic hyperfine couplings were a median of 22% from 9 measured ones. That missed our marks, but beat predicting no change between like cases. For Si₃N₄ on the polar faces of Al₀.₂₅Ga₀.₇₅N, the HSE06 barrier for holes from Al₀.₂₅Ga₀.₇₅N into amorphous Si₃N₄, at its (0001) face, is 0.83 eV (19% of the latter layer's calculated gap) under one laboratory's measurement. For Si₃N₄ on the polar faces of Al₀.₂₅Ga₀.₇₅N, the HSE06 barrier for electrons from Al₀.₂₅Ga₀.₇₅N into amorphous Si₃N₄, at its (0001) face, is 0.70 eV (94%) over one laboratory's measurement. At the nitride's K centre (a dangling bond on Si with three N behind it), HSE06 had the neutral's spin on that Si, as measured, at 6 of 6 sites, and the measured negative U at 2 of 6 sites (with no value at 1). The mean of its two levels was 1.22 eV too low (27% of the gap). This is no independent check. "}], "members": [{"member": "0%: a vacancy of N, with GaN", "note": "In HSE06's charge +2 the passivant has left the vacancy's neighbours, and bonds only to N276. That charge's energies and levels are those of the open vacancy with the passivant beside it. In HSE06's charge +1 the passivant has left the vacancy's neighbours, and bonds only to N276. That charge's energies and levels are those of the open vacancy with the passivant beside it.", "HSE06": 2.07, "HISS": 2.51, "TASK": 1.68, "r²SCAN": 1.48}, {"member": "25%: a vacancy of N, with Al₀.₂₅Ga₀.₇₅N", "note": "In HSE06 these two charges are never the lowest together. In HSE06's charge +4 the passivant has left the vacancy's neighbours, and bonds only to N269. That charge's energies and levels are those of the open vacancy with the passivant beside it. In HSE06's charge +3 the passivant has left the vacancy's neighbours, and bonds only to N269. That charge's energies and levels are those of the open vacancy with the passivant beside it. In HSE06's charge +2 the passivant has left the vacancy's neighbours, and bonds only to N276. That charge's energies and levels are those of the open vacancy with the passivant beside it. In HSE06's charge +1 the passivant has left the vacancy's neighbours, and bonds only to N276. That charge's energies and levels are those of the open vacancy with the passivant beside it. With the passivant: In charge +2 the atoms ended in different forms in HSE06 and r²SCAN, so part of their difference is one of structure.", "HSE06": 2.28, "HISS": 2.74, "TASK": 1.89, "r²SCAN": 1.68}], "agreement": {"margin": 0.05, "HISS against HSE06": {"on_each_member's_sign": {"agree": 2, "disagree": 0}, "on_each_pair's_order": {"agree": 1, "disagree": 0}, "mean_difference": 0.45, "mean_absolute_difference_as_percent_of_the_mean_size": 20.7, "mean_absolute_difference_in_changes_between_members_as_percent_of_their_mean_size": 9.5}, "TASK against HSE06": {"on_each_member's_sign": {"agree": 2, "disagree": 0}, "on_each_pair's_order": {"agree": 1, "disagree": 0}, "mean_difference": -0.39, "mean_absolute_difference_as_percent_of_the_mean_size": 17.9, "mean_absolute_difference_in_changes_between_members_as_percent_of_their_mean_size": 0.0}, "r²SCAN against HSE06": {"on_each_member's_sign": {"agree": 2, "disagree": 0}, "on_each_pair's_order": {"agree": 1, "disagree": 0}, "mean_difference": -0.595, "mean_absolute_difference_as_percent_of_the_mean_size": 27.4, "mean_absolute_difference_in_changes_between_members_as_percent_of_their_mean_size": 4.8}}}, {"quantity": "the level +1/0 with the passivant, in eV over the valence edge of the material that each member names", "methods_and_checks": [{"for": ["0%: a vacancy of N, with GaN"], "about": "Plane-wave PAW DFT, with waves that fade out about a cutoff of 510 eV and end at 561, the one k-point (¼, ¼, ¼) and 0.01 eV of Gaussian smearing. The meta-GGA r²SCAN and the screened hybrid HSE06 each relaxed all the atoms, at a fixed lattice. The learned potential PET-MAD proposed the forms. Each defect is in its lowest held charge, and a group such as OH is whole unless a note says otherwise. A layer's band edges are calculated apart, in the same functional on a k-mesh, and lined up by the potential at its inner atoms. They are the bulk material's, and lack a thin layer's confinement, though a monolayer's are those of the lone sheet. A crystal's have r²SCAN's shift from spin–orbit coupling, which nothing else has, and a glass's lie in the tails of its bands. Against 10 measured activation energies of H₂'s reaction with dangling bonds and of the H's loss, with zero-point terms, HSE06 was 0.35 eV off on average (16% of their size). That missed our marks, but beat predicting no change between like cases. The others' mean misses were: HISS 0.36 eV (17%), r²SCAN 0.39 eV (18%). At the Si and Ge of a channel, its barriers counted from H₂ in the gas were on average 0.33 eV too low (21%), and its energies to free an H atom 0.48 eV too high (18%). Some of the measured barriers count from H₂ dissolved in the oxide, which could move that first error by 0.1 eV (6%) either way. Those are all in Si, SiGe, SiC or SiO₂, and no other material's, passivant's or step's energy was checked. r²SCAN's anharmonic X–H stretches were on average 2.6% from 12 measured ones, some of them on free surfaces. That failed our check, as it did no better between like cases than predicting no change. Against 10 measured levels of dangling bonds at Si and SiC under SiO₂, HSE06 was 0.58 eV off on average (28% of the gap). That failed our check, as it did no better between like cases than predicting no change. On Si its +1/0 levels were on average 0.31 eV too low (28%), and its 0/−1 levels 0.13 eV too high (12%). On SiC those of a C adatom over a second-layer C, which may not be the measured centre, were 2.01 eV too high (62%). On the hollow site, which was tried afterwards, its +1/0 level was 0.43 eV too low (13%), and its 0/−1 level 0.92 eV too high (28%). Against 46 measured levels of main-group defects in bulk crystals, placed in the middle of such stacks' channels, HSE06 gave a value for 43, and was 0.13 eV off on average (7% of the gap). That missed our marks, but beat predicting no change between like cases. Against 24 measured levels of transition metals placed likewise, HSE06 was 0.18 eV off on average (13% of the gap). That passed our check. Against 9 measured levels in insulators, which are less surely assigned, HSE06 gave a value for 7, and was 0.54 eV off on average (8% of the insulator's calculated gap), mostly too low. That missed our marks, but beat predicting no change between like cases. Against 36 measured valence offsets at insulators, HSE06 was 0.73 eV off on average (36% of their size), mostly too low. That missed our marks, but beat predicting no change between like cases. HSE06's isotropic hyperfine couplings were a median of 22% from 9 measured ones. That missed our marks, but beat predicting no change between like cases. For Si₃N₄ on the polar faces of GaN, the HSE06 barrier for holes from amorphous Si₃N₄ into GaN, at its (0001) face, is 0.10 eV (23%) over the median of 4 laboratories' measurements, which span 1.6 eV. For Si₃N₄ on the polar faces of GaN, the HSE06 barrier for holes from GaN into amorphous Si₃N₄, at its (000-1) face, is 0.51 eV (11% of the latter layer's calculated gap) under the median of 2 laboratories' measurements. At the nitride's K centre (a dangling bond on Si with three N behind it), HSE06 had the neutral's spin on that Si, as measured, at 6 of 6 sites, and the measured negative U at 2 of 6 sites (with no value at 1). The mean of its two levels was 1.22 eV too low (27% of the gap). This is no independent check. "}, {"for": ["25%: a vacancy of N, with Al₀.₂₅Ga₀.₇₅N"], "about": "Plane-wave PAW DFT, with waves that fade out about a cutoff of 510 eV and end at 561, the one k-point (¼, ¼, ¼) and 0.01 eV of Gaussian smearing. The meta-GGA r²SCAN and the screened hybrid HSE06 each relaxed all the atoms, at a fixed lattice. The learned potential PET-MAD proposed the forms. Each defect is in its lowest held charge, and a group such as OH is whole unless a note says otherwise. A layer's band edges are calculated apart, in the same functional on a k-mesh, and lined up by the potential at its inner atoms. They are the bulk material's, and lack a thin layer's confinement, though a monolayer's are those of the lone sheet. A crystal's have r²SCAN's shift from spin–orbit coupling, which nothing else has, and a glass's lie in the tails of its bands. Against 10 measured activation energies of H₂'s reaction with dangling bonds and of the H's loss, with zero-point terms, HSE06 was 0.35 eV off on average (16% of their size). That missed our marks, but beat predicting no change between like cases. The others' mean misses were: HISS 0.36 eV (17%), r²SCAN 0.39 eV (18%). At the Si and Ge of a channel, its barriers counted from H₂ in the gas were on average 0.33 eV too low (21%), and its energies to free an H atom 0.48 eV too high (18%). Some of the measured barriers count from H₂ dissolved in the oxide, which could move that first error by 0.1 eV (6%) either way. Those are all in Si, SiGe, SiC or SiO₂, and no other material's, passivant's or step's energy was checked. r²SCAN's anharmonic X–H stretches were on average 2.6% from 12 measured ones, some of them on free surfaces. That failed our check, as it did no better between like cases than predicting no change. Against 10 measured levels of dangling bonds at Si and SiC under SiO₂, HSE06 was 0.58 eV off on average (28% of the gap). That failed our check, as it did no better between like cases than predicting no change. On Si its +1/0 levels were on average 0.31 eV too low (28%), and its 0/−1 levels 0.13 eV too high (12%). On SiC those of a C adatom over a second-layer C, which may not be the measured centre, were 2.01 eV too high (62%). On the hollow site, which was tried afterwards, its +1/0 level was 0.43 eV too low (13%), and its 0/−1 level 0.92 eV too high (28%). Against 46 measured levels of main-group defects in bulk crystals, placed in the middle of such stacks' channels, HSE06 gave a value for 43, and was 0.13 eV off on average (7% of the gap). That missed our marks, but beat predicting no change between like cases. Against 24 measured levels of transition metals placed likewise, HSE06 was 0.18 eV off on average (13% of the gap). That passed our check. Against 9 measured levels in insulators, which are less surely assigned, HSE06 gave a value for 7, and was 0.54 eV off on average (8% of the insulator's calculated gap), mostly too low. That missed our marks, but beat predicting no change between like cases. Against 36 measured valence offsets at insulators, HSE06 was 0.73 eV off on average (36% of their size), mostly too low. That missed our marks, but beat predicting no change between like cases. HSE06's isotropic hyperfine couplings were a median of 22% from 9 measured ones. That missed our marks, but beat predicting no change between like cases. For Si₃N₄ on the polar faces of Al₀.₂₅Ga₀.₇₅N, the HSE06 barrier for holes from Al₀.₂₅Ga₀.₇₅N into amorphous Si₃N₄, at its (0001) face, is 0.83 eV (19% of the latter layer's calculated gap) under one laboratory's measurement. For Si₃N₄ on the polar faces of Al₀.₂₅Ga₀.₇₅N, the HSE06 barrier for electrons from Al₀.₂₅Ga₀.₇₅N into amorphous Si₃N₄, at its (0001) face, is 0.70 eV (94%) over one laboratory's measurement. At the nitride's K centre (a dangling bond on Si with three N behind it), HSE06 had the neutral's spin on that Si, as measured, at 6 of 6 sites, and the measured negative U at 2 of 6 sites (with no value at 1). The mean of its two levels was 1.22 eV too low (27% of the gap). This is no independent check. "}], "members": [{"member": "0%: a vacancy of N, with GaN", "note": "In HSE06's charge +2 the passivant has left the vacancy's neighbours, and bonds only to N276. That charge's energies and levels are those of the open vacancy with the passivant beside it. In HSE06's charge +1 the passivant has left the vacancy's neighbours, and bonds only to N276. That charge's energies and levels are those of the open vacancy with the passivant beside it.", "HSE06": 2.1, "HISS": 2.41, "TASK": 1.34, "r²SCAN": 1.51}, {"member": "25%: a vacancy of N, with Al₀.₂₅Ga₀.₇₅N", "note": "In HSE06 these two charges are never the lowest together. In HSE06's charge +4 the passivant has left the vacancy's neighbours, and bonds only to N269. That charge's energies and levels are those of the open vacancy with the passivant beside it. In HSE06's charge +3 the passivant has left the vacancy's neighbours, and bonds only to N269. That charge's energies and levels are those of the open vacancy with the passivant beside it. In HSE06's charge +2 the passivant has left the vacancy's neighbours, and bonds only to N276. That charge's energies and levels are those of the open vacancy with the passivant beside it. In HSE06's charge +1 the passivant has left the vacancy's neighbours, and bonds only to N276. That charge's energies and levels are those of the open vacancy with the passivant beside it. With the passivant: In charge +2 the atoms ended in different forms in HSE06 and r²SCAN, so part of their difference is one of structure.", "HSE06": 2.28, "HISS": 2.62, "TASK": 1.51, "r²SCAN": 1.68}], "agreement": {"margin": 0.05, "HISS against HSE06": {"on_each_member's_sign": {"agree": 2, "disagree": 0}, "on_each_pair's_order": {"agree": 1, "disagree": 0}, "mean_difference": 0.325, "mean_absolute_difference_as_percent_of_the_mean_size": 14.8, "mean_absolute_difference_in_changes_between_members_as_percent_of_their_mean_size": 16.7}, "TASK against HSE06": {"on_each_member's_sign": {"agree": 2, "disagree": 0}, "on_each_pair's_order": {"agree": 1, "disagree": 0}, "mean_difference": -0.765, "mean_absolute_difference_as_percent_of_the_mean_size": 34.9, "mean_absolute_difference_in_changes_between_members_as_percent_of_their_mean_size": 5.6}, "r²SCAN against HSE06": {"on_each_member's_sign": {"agree": 2, "disagree": 0}, "on_each_pair's_order": {"agree": 1, "disagree": 0}, "mean_difference": -0.595, "mean_absolute_difference_as_percent_of_the_mean_size": 27.2, "mean_absolute_difference_in_changes_between_members_as_percent_of_their_mean_size": 5.6}}}]}